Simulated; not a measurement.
{"formula": "AgZnF5", "space_group": "C2/c", "property": "effective masses", "method": {"name": "r²SCAN without spin–orbit coupling or phonons, as the bare bands' conductivity masses, averaged over each edge's carriers at 300 K", "program": "The DFT code and BoltzTraP2 26.3.1", "known_error": "We have no test on the edges of a gap that may lie between d levels, whose masses depend strongly on the functional."}, "notes": ["A carrier's mass is the harmonic mean over directions.", "The distance to the next band is the least at one k-point, among the states within 0.1 eV of the edge.", "Coordinates of k are in the reciprocal axes of the conventional cell."], "caution": "Some of these results are doubtful; see the notes after them.", "values": {"electron_mass_mₑ": 2.4, "electron_masses_by_direction_mₑ": {"along b": 1.5, "at 14° from the normal to the ab plane": 2.7, "at 14° from a": 5.0}, "electron_density_of_states_mass_mₑ": 3.5, "effective_density_of_conduction_states_at_300_K_per_cm3": 1.6e+20, "conduction_bottom_at": "zone-boundary point k = (1, 0, 0)", "distance_to_the_next_conduction_band_eV": 0.2, "hole_mass_mₑ": 1.8, "hole_masses_by_direction_mₑ": {"at 3° from c": 1.0, "along b": 1.7, "at 3° from the normal to the bc plane": 7.9}, "hole_density_of_states_mass_mₑ": 3.6, "effective_density_of_valence_states_at_300_K_per_cm3": 1.7e+20, "valence_top_at": "zone-boundary point k = (0.5, 0.5, 0)", "distance_to_the_next_valence_band_eV": 0.65}, "structure": {"cell": {"a": 8.927, "b": 6.127, "c": 8.518, "beta": 119.87}, "sites": [["Ag", "4a", 0, 0, 0], ["Zn", "4e", 0, 0.5062, 0.25], ["F", "4e", 0, 0.8089, 0.25], ["F", "8f", 0.0325, 0.3041, 0.4412], ["F", "8f", 0.2536, 0.4766, 0.841]], "relaxed_in": "r²SCAN", "starting_structure": "a calculated one from the Alexandria database"}, "ground_state": {"method": "r²SCAN", "program": "dft", "energy_above_hull_meV_per_atom": 77, "magnetic_order": "none"}, "notes_on_the_results": {"notes": ["The gap of these bands, 0.23 eV, is well under HSE06's with spin–orbit coupling, 1.49, so their edges may be other states than the real ones, or have other shapes.", "The remaining notes are on the crystal's structure and ground state.", "The crystal's relaxation moved far from the starting structure.", "Another structure of this formula, one from the Materials Project in space group P-1, lies 10 meV per atom below the crystal.", "In r²SCAN, a gap as narrow as this crystal's is often half the real one, or less."]}, "run_times": {"this_property": ["r²SCAN single point with band energies, 5 runs (14 atoms, 120 k-points): from 9 s (bands at 76 k-points) to 17 s (bands at 295 k-points) on 16 vCPUs, summing to 59 s.", "BoltzTraP2, band interpolation and Boltzmann transport (14 atoms, 4 bands, 599 irreducible k-points): 5 s on 4 vCPUs (AMD EPYC).", "Together these used 16 vCPU-minutes."]}}